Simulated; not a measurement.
{"material": "amorphous Nd₀.₈Hf₀.₂O₁.₁₆N₀.₂₉ on Ge", "family": "amorphous insulators on silicon, germanium and other cubic channels", "design": {"channel": "Ge", "host": "Nd", "guest": "Hf", "share": 0.2, "nitrogen": 0.2}, "what": "one periodic stack of amorphous Nd₀.₈Hf₀.₂O₁.₁₆N₀.₂₉ and Ge(001), with two interfaces", "formula": "Hf10Nd39Ge88N17O69", "method": "A stack is periodic, with two abrupt interfaces on Ge(001), and has no native oxide, interlayer, hydrogen or fixed charge. The insulator has just enough extra anions to take the electrons of the faces' cut bonds. The insulator was melted and quenched between the faces by the learned potential PET-MAD, with every mass set to 25 u, under restraints that keep the channel whole, its back bonds free of anions, the anions apart and the film unpolarised. Then r²SCAN relaxed it for up to about eight steps at one k-point, with the channel's inner planes held, and lined up the two sides by the potentials at their atoms. The insulator's edges are medians over 6 cells of the glass alone, which PET-MAD quenched and r²SCAN relaxed. They are from PBE0 with 1/ε∞ of exact exchange, in one snapshot of PET-MAD's zero-point and 300 K vibrations. The channel's edges are HSE06's at r²SCAN's lattice, with the valence edge raised as spin–orbit coupling raises r²SCAN's. The code is our DFT code, but for the channel's lattice and spin–orbit shift and the glass's ε∞, which are VASP's.", "check_against_measurements": {"summary": "This method failed its check, against internal photoemission from one group on 12 channels and photoemission from seven groups on silicon. Between channels, a change in the insulator's conduction edge over the channel's valence edge was 0.68 eV off (root mean square), where 0.5 was allowed and predicting no change gives 0.70. A change of insulator was 0.69 eV off for electrons, against 0.64, and 0.87 for holes, against 0.92. Without silica, both were about twice as far off as predicting no change. Against internal photoemission, the conduction edges of insulators other than silica lay 0.5 eV too low on silicon, on average, and 0.5 eV too high on germanium. Barriers for holes were 0.7 eV too high on average, and Al₂O₃'s and HfO₂'s on silicon 0.9 to 2.3 eV too high. Nine of the alloy channels weren't compared, SiGe among them. The channel's gap, which the barrier for electrons subtracts, is unchecked, as are the density, the permittivity and the bonds.", "properties": {}}, "known_limit": "Where our DFT code holds a lanthanide's 4f shell in the core, it uses pslibrary's PAW files with an added f projector. That projector was set by agreement with VASP, so a repeat in VASP isn't wholly independent.", "caveats": ["The potential feels no long-range field, and it sets where the ions near the interface end up, and so the interface's dipole. Melting eight pairs again in r²SCAN moved their mean barriers by up to 0.7 eV, and the standard errors leave that out.", "A stack has a gap if r²SCAN gives it over 0.3 eV at its one k-point. The others are averaged in, and the mean is unsound if they are the majority.", "The learned potential treated Nd as La. DFT has Nd with its 4f shell in the core, so the edges leave out any 4f levels.", "By our own rule, a cell is partly crystallised if its cations' strongest Bragg peak is over half a perfect crystal's. Glassy ones have 0.15 to 0.4 of it, and some lie between.", "The hybrid's gaps of these glasses can miss those of real films by about 2 eV either way. Silica's is 9.9 eV against a measured 8.9 (Afanas'ev and Stesmans, 2000)."], "this_stack": {"electron_barrier_ev": null, "hole_barrier_ev": null, "r2scan_gap_at_one_k_point_ev": 0.014}, "mean_of_all_stacks": {"electron_barrier_ev": null, "hole_barrier_ev": null, "percent_with_a_gap": 30.0}, "partly_crystallised": false, "strongest_bragg_peak_of_the_cations": 0.264, "mean_atom_of_the_channel_faces": {"bonds_to_insulator_anions": 1.688, "bonds_to_insulator_cations": 0.0, "bonds_along_the_face": 0.25, "share_with_under_four_bonds": 0.062}, "largest_force_left_ev_angstrom": 0.458, "quench_ps": 13.8, "structure_from_learned_potential": {"lattice_angstrom": [[11.361, 0.0, 0.0], [0.0, 11.361, 0.0], [0.0, 0.0, 34.147]], "sites_fractional": [["Ge", 0.0175, 0.0341, 0.4183], ["Ge", 0.2398, 0.2277, 0.4182], ["Ge", 0.0258, 0.5162, 0.4175], ["Ge", 0.2356, 0.7319, 0.4177], ["Ge", 0.5431, 0.0469, 0.4134], ["Ge", 0.7103, 0.2015, 0.411], ["Ge", 0.5087, 0.5098, 0.4172], ["Ge", 0.7357, 0.7304, 0.4134], ["Ge", 0.132, 0.3737, 0.3768], ["Ge", 0.378, 0.1254, 0.3731], ["Ge", 0.1207, 0.8771, 0.3771], ["Ge", 0.3763, 0.6269, 0.3747], ["Ge", 0.6235, 0.3707, 0.3753], ["Ge", 0.8765, 0.1265, 0.3732], ["Ge", 0.6264, 0.8794, 0.3749], ["Ge", 0.8816, 0.6207, 0.3741], ["Ge", 0.0027, 0.2546, 0.3336], ["Ge", 0.25, 0.9969, 0.3339], ["Ge", 0.0008, 0.7519, 0.3333], ["Ge", 0.2518, 0.5, 0.3337], ["Ge", 0.4987, 0.2521, 0.3319], ["Ge", 0.7532, 0.9981, 0.3322], ["Ge", 0.5003, 0.7537, 0.3334], ["Ge", 0.7511, 0.4972, 0.3339], ["Ge", 0.125, 0.125, 0.2911], ["Ge", 0.375, 0.375, 0.2911], ["Ge", 0.125, 0.625, 0.2911], ["Ge", 0.375, 0.875, 0.2911], ["Ge", 0.625, 0.125, 0.2911], ["Ge", 0.875, 0.375, 0.2911], ["Ge", 0.625, 0.625, 0.2911], ["Ge", 0.875, 0.875, 0.2911], ["Ge", 0.0, 0.0, 0.2495], ["Ge", 0.25, 0.25, 0.2495], ["Ge", 0.0, 0.5, 0.2495], ["Ge", 0.25, 0.75, 0.2495], ["Ge", 0.5, 0.0, 0.2495], ["Ge", 0.75, 0.25, 0.2495], ["Ge", 0.5, 0.5, 0.2495], ["Ge", 0.75, 0.75, 0.2495], ["Ge", 0.125, 0.375, 0.2079], ["Ge", 0.375, 0.125, 0.2079], ["Ge", 0.125, 0.875, 0.2079], ["Ge", 0.375, 0.625, 0.2079], ["Ge", 0.625, 0.375, 0.2079], ["Ge", 0.875, 0.125, 0.2079], ["Ge", 0.625, 0.875, 0.2079], ["Ge", 0.875, 0.625, 0.2079], ["Ge", 0.0, 0.25, 0.1663], ["Ge", 0.25, 0.0, 0.1663], ["Ge", 0.0, 0.75, 0.1663], ["Ge", 0.25, 0.5, 0.1663], ["Ge", 0.5, 0.25, 0.1663], ["Ge", 0.75, 0.0, 0.1663], ["Ge", 0.5, 0.75, 0.1663], ["Ge", 0.75, 0.5, 0.1663], ["Ge", 0.125, 0.125, 0.1248], ["Ge", 0.375, 0.375, 0.1248], ["Ge", 0.125, 0.625, 0.1248], ["Ge", 0.375, 0.875, 0.1248], ["Ge", 0.625, 0.125, 0.1248], ["Ge", 0.875, 0.375, 0.1248], ["Ge", 0.625, 0.625, 0.1248], ["Ge", 0.875, 0.875, 0.1248], ["Ge", 0.9954, 0.0061, 0.0804], ["Ge", 0.2432, 0.2569, 0.0816], ["Ge", 0.998, 0.5037, 0.0827], ["Ge", 0.2587, 0.7469, 0.0829], ["Ge", 0.5049, 0.9932, 0.0825], ["Ge", 0.7467, 0.2514, 0.0837], ["Ge", 0.4966, 0.501, 0.081], ["Ge", 0.756, 0.7502, 0.082], ["Ge", 0.1118, 0.3817, 0.0379], ["Ge", 0.3831, 0.1329, 0.045], ["Ge", 0.1292, 0.8709, 0.0428], ["Ge", 0.3876, 0.6357, 0.0358], ["Ge", 0.6206, 0.37, 0.0409], ["Ge", 0.8729, 0.1447, 0.0389], ["Ge", 0.6361, 0.8711, 0.0389], ["Ge", 0.8856, 0.633, 0.0378], ["Ge", 0.9517, 0.303, 0.9908], ["Ge", 0.2675, 0.9963, 0.0081], ["Ge", 0.0757, 0.706, 0.999], ["Ge", 0.2216, 0.534, 0.0011], ["Ge", 0.5197, 0.219, 0.9963], ["Ge", 0.737, 0.024, 0.9995], ["Ge", 0.5577, 0.7257, 0.9894], ["Ge", 0.7433, 0.5053, 0.0031], ["Nd", 0.4729, 0.4651, 0.9379], ["Nd", 0.319, 0.5583, 0.6071], ["O", 0.1304, 0.1574, 0.7845], ["O", 0.0222, 0.8079, 0.5288], ["Nd", 0.5276, 0.9493, 0.6597], ["Nd", 0.1634, 0.5956, 0.8906], ["Nd", 0.015, 0.0141, 0.5519], ["Nd", 0.6573, 0.3064, 0.8469], ["O", 0.4866, 0.3957, 0.8214], ["Hf", 0.818, 0.4731, 0.9117], ["Nd", 0.8271, 0.4758, 0.7534], ["O", 0.0013, 0.7306, 0.8613], ["Nd", 0.396, 0.8314, 0.5518], ["Hf", 0.7466, 0.4472, 0.5766], ["Nd", 0.6553, 0.1219, 0.5828], ["O", 0.53, 0.8545, 0.7311], ["O", 0.1517, 0.2853, 0.6917], ["O", 0.946, 0.9746, 0.4606], ["O", 0.6003, 0.8085, 0.5236], ["O", 0.5236, 0.7942, 0.9444], ["N", 0.7335, 0.972, 0.7599], ["Nd", 0.8952, 0.3215, 0.5023], ["Nd", 0.0839, 0.7241, 0.7434], ["Nd", 0.5316, 0.2723, 0.486], ["Nd", 0.1778, 0.3665, 0.7573], ["O", 0.6524, 0.5581, 0.6127], ["O", 0.6384, 0.4525, 0.8977], ["O", 0.7218, 0.2993, 0.6105], ["Nd", 0.512, 0.0153, 0.9206], ["O", 0.0715, 0.5319, 0.7243], ["Nd", 0.415, 0.677, 0.7293], ["O", 0.1595, 0.5092, 0.5411], ["Nd", 0.8716, 0.9211, 0.6616], ["N", 0.9199, 0.4355, 0.5646], ["O", 0.7373, 0.2197, 0.4625], ["N", 0.1324, 0.6212, 0.4387], ["O", 0.0086, 0.7919, 0.6881], ["O", 0.2572, 0.4953, 0.9518], ["Nd", 0.3319, 0.1479, 0.5819], ["N", 0.5654, 0.3693, 0.6795], ["Nd", 0.575, 0.6899, 0.8752], ["O", 0.9682, 0.3451, 0.7721], ["O", 0.2638, 0.7778, 0.8813], ["O", 0.8327, 0.3164, 0.885], ["O", 0.8756, 0.1241, 0.8215], ["Nd", 0.8693, 0.1235, 0.9088], ["Hf", 0.8602, 0.669, 0.8335], ["O", 0.4051, 0.556, 0.8831], ["O", 0.6488, 0.1208, 0.8817], ["Nd", 0.175, 0.8651, 0.6494], ["O", 0.7165, 0.0707, 0.6484], ["Hf", 0.6952, 0.2443, 0.6703], ["N", 0.4715, 0.4793, 0.467], ["Nd", 0.2851, 0.5545, 0.4938], ["O", 0.6343, 0.171, 0.7215], ["Hf", 0.0929, 0.3667, 0.5761], ["O", 0.4383, 0.2629, 0.953], ["O", 0.7121, 0.3196, 0.7807], ["Nd", 0.7013, 0.9743, 0.8313], ["O", 0.2874, 0.7895, 0.4637], ["O", 0.5001, 0.1822, 0.5426], ["O", 0.2793, 0.0181, 0.8797], ["O", 0.4073, 0.6234, 0.5426], ["O", 0.8084, 0.0416, 0.5407], ["Nd", 0.9859, 0.7732, 0.4678], ["O", 0.7088, 0.7552, 0.822], ["O", 0.3485, 0.5062, 0.7621], ["O", 0.0262, 0.2834, 0.6232], ["N", 0.1918, 0.4759, 0.8325], ["Nd", 0.7177, 0.7695, 0.7421], ["O", 0.81, 0.9655, 0.9578], ["N", 0.6064, 0.582, 0.7329], ["O", 0.4217, 0.0528, 0.7081], ["Hf", 0.0824, 0.1509, 0.6581], ["Nd", 0.1909, 0.1908, 0.9245], ["O", 0.834, 0.499, 0.8274], ["O", 0.8029, 0.5308, 0.6826], ["O", 0.4947, 0.1427, 0.6285], ["Nd", 0.3022, 0.0175, 0.4747], ["O", 0.2501, 0.8074, 0.7074], ["Nd", 0.9031, 0.8119, 0.9198], ["N", 0.2593, 0.9974, 0.5388], ["Hf", 0.6195, 0.536, 0.6735], ["Hf", 0.5611, 0.0265, 0.7478], ["O", 0.055, 0.9769, 0.9093], ["Nd", 0.5245, 0.3682, 0.7525], ["Nd", 0.7096, 0.9525, 0.4889], ["O", 0.6266, 0.6182, 0.4261], ["O", 0.0731, 0.1953, 0.8734], ["Nd", 0.3596, 0.8847, 0.8285], ["N", 0.1366, 0.1198, 0.4379], ["O", 0.2784, 0.7576, 0.6033], ["O", 0.3505, 0.2591, 0.7407], ["O", 0.8445, 0.2884, 0.6956], ["N", 0.519, 0.0364, 0.4655], ["N", 0.6171, 0.107, 0.9769], ["N", 0.7783, 0.7651, 0.4626], ["Nd", 0.0584, 0.0293, 0.8333], ["O", 0.1059, 0.532, 0.6181], ["O", 0.0978, 0.7592, 0.9489], ["Nd", 0.6321, 0.6229, 0.4994], ["O", 0.0121, 0.0154, 0.6193], ["O", 0.6908, 0.8144, 0.665], ["O", 0.3298, 0.2437, 0.4607], ["O", 0.0548, 0.2329, 0.5385], ["O", 0.4956, 0.0334, 0.8001], ["O", 0.5339, 0.9108, 0.5945], ["Nd", 0.2258, 0.0489, 0.7402], ["Nd", 0.6909, 0.7547, 0.5953], ["N", 0.2972, 0.9984, 0.9581], ["N", 0.0171, 0.2127, 0.9548], ["Nd", 0.0001, 0.3591, 0.8402], ["O", 0.5361, 0.8858, 0.8694], ["O", 0.4477, 0.6098, 0.6634], ["O", 0.7731, 0.6225, 0.5494], ["O", 0.8851, 0.7937, 0.6051], ["O", 0.2693, 0.3423, 0.5944], ["N", 0.6355, 0.591, 0.9738], ["O", 0.018, 0.0571, 0.7035], ["O", 0.9514, 0.4617, 0.4591], ["O", 0.6881, 0.393, 0.5248], ["O", 0.8958, 0.6808, 0.7741], ["Nd", 0.3715, 0.2383, 0.6748], ["Hf", 0.3646, 0.5223, 0.8231], ["O", 0.7848, 0.6502, 0.8929], ["Nd", 0.9865, 0.6443, 0.5708], ["N", 0.2402, 0.0763, 0.6475], ["Nd", 0.9899, 0.4466, 0.6686], ["Nd", 0.8568, 0.1618, 0.7547], ["O", 0.1859, 0.9101, 0.7885], ["O", 0.9869, 0.4938, 0.897], ["Hf", 0.2049, 0.8983, 0.9173], ["N", 0.8405, 0.4144, 0.9706], ["O", 0.4244, 0.6908, 0.8135], ["O", 0.8509, 0.9375, 0.8738]]}, "structure_after_r2scan": {"lattice_angstrom": [[11.361, 0.0, 0.0], [0.0, 11.361, 0.0], [0.0, 0.0, 34.147]], "sites_fractional": [["Ge", 0.025, 0.0298, 0.4205], ["Ge", 0.2474, 0.2236, 0.4196], ["Ge", 0.0236, 0.516, 0.4223], ["Ge", 0.2278, 0.7329, 0.42], ["Ge", 0.5478, 0.0515, 0.4138], ["Ge", 0.7104, 0.2071, 0.4109], ["Ge", 0.5046, 0.514, 0.4221], ["Ge", 0.7276, 0.7377, 0.4183], ["Ge", 0.1325, 0.376, 0.3783], ["Ge", 0.3815, 0.1242, 0.3717], ["Ge", 0.1215, 0.8764, 0.3771], ["Ge", 0.3724, 0.6265, 0.377], ["Ge", 0.6198, 0.3769, 0.3769], ["Ge", 0.8798, 0.1259, 0.3757], ["Ge", 0.6246, 0.8795, 0.3741], ["Ge", 0.8775, 0.6235, 0.3771], ["Ge", 0.0038, 0.254, 0.335], ["Ge", 0.25, 0.997, 0.334], ["Ge", 0.999, 0.7501, 0.3343], ["Ge", 0.2519, 0.5004, 0.3343], ["Ge", 0.5009, 0.2548, 0.3322], ["Ge", 0.7549, 0.9994, 0.3332], ["Ge", 0.498, 0.7513, 0.3343], ["Ge", 0.7503, 0.4995, 0.3352], ["Ge", 0.125, 0.125, 0.2911], ["Ge", 0.375, 0.375, 0.2911], ["Ge", 0.125, 0.625, 0.2911], ["Ge", 0.375, 0.875, 0.2911], ["Ge", 0.625, 0.125, 0.2911], ["Ge", 0.875, 0.375, 0.2911], ["Ge", 0.625, 0.625, 0.2911], ["Ge", 0.875, 0.875, 0.2911], ["Ge", 0.0, 0.0, 0.2495], ["Ge", 0.25, 0.25, 0.2495], ["Ge", 0.0, 0.5, 0.2495], ["Ge", 0.25, 0.75, 0.2495], ["Ge", 0.5, 0.0, 0.2495], ["Ge", 0.75, 0.25, 0.2495], ["Ge", 0.5, 0.5, 0.2495], ["Ge", 0.75, 0.75, 0.2495], ["Ge", 0.125, 0.375, 0.2079], ["Ge", 0.375, 0.125, 0.2079], ["Ge", 0.125, 0.875, 0.2079], ["Ge", 0.375, 0.625, 0.2079], ["Ge", 0.625, 0.375, 0.2079], ["Ge", 0.875, 0.125, 0.2079], ["Ge", 0.625, 0.875, 0.2079], ["Ge", 0.875, 0.625, 0.2079], ["Ge", 0.0, 0.25, 0.1663], ["Ge", 0.25, 0.0, 0.1663], ["Ge", 0.0, 0.75, 0.1663], ["Ge", 0.25, 0.5, 0.1663], ["Ge", 0.5, 0.25, 0.1663], ["Ge", 0.75, 0.0, 0.1663], ["Ge", 0.5, 0.75, 0.1663], ["Ge", 0.75, 0.5, 0.1663], ["Ge", 0.125, 0.125, 0.1248], ["Ge", 0.375, 0.375, 0.1248], ["Ge", 0.125, 0.625, 0.1248], ["Ge", 0.375, 0.875, 0.1248], ["Ge", 0.625, 0.125, 0.1248], ["Ge", 0.875, 0.375, 0.1248], ["Ge", 0.625, 0.625, 0.1248], ["Ge", 0.875, 0.875, 0.1248], ["Ge", 0.993, 0.0068, 0.0817], ["Ge", 0.2418, 0.2577, 0.0819], ["Ge", 0.9969, 0.5039, 0.0823], ["Ge", 0.2563, 0.7484, 0.0832], ["Ge", 0.5039, 0.9948, 0.0824], ["Ge", 0.7478, 0.2496, 0.0836], ["Ge", 0.495, 0.5017, 0.0812], ["Ge", 0.7544, 0.7521, 0.082], ["Ge", 0.1098, 0.3806, 0.0368], ["Ge", 0.3814, 0.135, 0.0452], ["Ge", 0.1203, 0.8701, 0.0443], ["Ge", 0.3844, 0.6357, 0.0358], ["Ge", 0.617, 0.3665, 0.0421], ["Ge", 0.8716, 0.1391, 0.0381], ["Ge", 0.6327, 0.8713, 0.038], ["Ge", 0.8796, 0.6317, 0.0379], ["Ge", 0.9469, 0.3033, 0.9896], ["Ge", 0.2626, 0.9936, 0.0116], ["Ge", 0.0698, 0.7046, 0.0002], ["Ge", 0.2192, 0.5366, 0.0006], ["Ge", 0.5182, 0.2166, 0.9956], ["Ge", 0.7339, 0.0219, 0.9974], ["Ge", 0.5526, 0.7195, 0.9895], ["Ge", 0.7371, 0.5015, 0.0043], ["Nd", 0.4689, 0.4617, 0.9362], ["Nd", 0.3055, 0.5597, 0.6115], ["O", 0.0661, 0.1472, 0.7813], ["O", 0.0215, 0.8105, 0.5331], ["Nd", 0.5542, 0.9707, 0.6629], ["Nd", 0.1606, 0.5928, 0.8897], ["Nd", 0.0303, 0.0215, 0.5495], ["Nd", 0.6628, 0.3095, 0.8465], ["O", 0.4842, 0.3897, 0.8231], ["Hf", 0.8126, 0.4797, 0.9125], ["Nd", 0.8046, 0.4742, 0.7553], ["O", 0.9971, 0.7331, 0.8601], ["Nd", 0.3746, 0.8402, 0.5624], ["Hf", 0.7465, 0.4619, 0.5794], ["Nd", 0.6735, 0.1657, 0.5826], ["O", 0.5195, 0.8461, 0.7359], ["O", 0.1435, 0.2743, 0.6945], ["O", 0.9646, 0.9702, 0.4641], ["O", 0.5877, 0.8369, 0.5329], ["O", 0.5277, 0.787, 0.9437], ["N", 0.716, 0.9818, 0.7613], ["Nd", 0.8848, 0.3163, 0.5074], ["Nd", 0.0631, 0.7072, 0.7346], ["Nd", 0.5353, 0.2737, 0.488], ["Nd", 0.1668, 0.3675, 0.7568], ["O", 0.653, 0.5658, 0.619], ["O", 0.6354, 0.4608, 0.897], ["O", 0.7275, 0.3237, 0.62], ["Nd", 0.5031, 0.0066, 0.9212], ["O", 0.0786, 0.5198, 0.7205], ["Nd", 0.4047, 0.6728, 0.7336], ["O", 0.1602, 0.53, 0.5462], ["Nd", 0.881, 0.9201, 0.6555], ["N", 0.9199, 0.4583, 0.5676], ["O", 0.7305, 0.2316, 0.4621], ["N", 0.1217, 0.6295, 0.4438], ["O", 0.0192, 0.785, 0.6774], ["O", 0.257, 0.5091, 0.9509], ["Nd", 0.343, 0.1632, 0.5822], ["N", 0.5572, 0.3714, 0.6866], ["Nd", 0.5794, 0.688, 0.878], ["O", 0.962, 0.3615, 0.776], ["O", 0.26, 0.7728, 0.8829], ["O", 0.8282, 0.3224, 0.8879], ["O", 0.8449, 0.146, 0.8293], ["Nd", 0.8403, 0.1284, 0.9075], ["Hf", 0.8552, 0.6687, 0.8329], ["O", 0.4042, 0.5592, 0.8822], ["O", 0.6412, 0.123, 0.8823], ["Nd", 0.1943, 0.8779, 0.6582], ["O", 0.7284, 0.0801, 0.6463], ["Hf", 0.6873, 0.245, 0.6736], ["N", 0.4657, 0.484, 0.472], ["Nd", 0.2817, 0.5743, 0.4978], ["O", 0.583, 0.155, 0.7146], ["Hf", 0.0903, 0.3777, 0.5774], ["O", 0.4331, 0.2673, 0.9544], ["O", 0.6972, 0.3121, 0.7792], ["Nd", 0.689, 0.9755, 0.8329], ["O", 0.2898, 0.792, 0.4644], ["O", 0.5106, 0.172, 0.5423], ["O", 0.3085, 0.0123, 0.8913], ["O", 0.4072, 0.6445, 0.5439], ["O", 0.8128, 0.0776, 0.5391], ["Nd", 0.971, 0.7721, 0.4741], ["O", 0.7075, 0.7604, 0.8251], ["O", 0.3458, 0.4892, 0.7625], ["O", 0.0246, 0.2828, 0.6228], ["N", 0.1865, 0.4715, 0.8338], ["Nd", 0.7074, 0.7771, 0.7416], ["O", 0.806, 0.9627, 0.9555], ["N", 0.6094, 0.5921, 0.7362], ["O", 0.3923, 0.0227, 0.7076], ["Hf", 0.0896, 0.148, 0.655], ["Nd", 0.1756, 0.1685, 0.9225], ["O", 0.8164, 0.4992, 0.8308], ["O", 0.7985, 0.5212, 0.6878], ["O", 0.507, 0.1583, 0.6292], ["Nd", 0.3107, 0.0148, 0.4769], ["O", 0.2394, 0.7957, 0.7184], ["Nd", 0.9093, 0.8185, 0.9167], ["N", 0.258, 0.0087, 0.54], ["Hf", 0.6106, 0.5352, 0.6771], ["Hf", 0.5358, 0.0163, 0.7502], ["O", 0.0747, 0.9807, 0.9108], ["Nd", 0.5028, 0.3457, 0.7564], ["Nd", 0.697, 0.9659, 0.497], ["O", 0.6191, 0.6258, 0.4302], ["O", 0.0765, 0.1944, 0.8698], ["Nd", 0.3563, 0.878, 0.832], ["N", 0.1504, 0.1104, 0.4379], ["O", 0.2388, 0.7535, 0.6064], ["O", 0.3299, 0.2313, 0.7487], ["O", 0.8335, 0.2786, 0.7026], ["N", 0.5236, 0.0426, 0.4654], ["N", 0.6195, 0.1112, 0.9747], ["N", 0.7626, 0.783, 0.467], ["Nd", 0.0352, 0.0264, 0.8367], ["O", 0.1038, 0.522, 0.6234], ["O", 0.0895, 0.7579, 0.9499], ["Nd", 0.6003, 0.6551, 0.5031], ["O", 0.0211, 0.0148, 0.6158], ["O", 0.7009, 0.825, 0.6712], ["O", 0.3409, 0.2364, 0.4608], ["O", 0.049, 0.2451, 0.5391], ["O", 0.484, 0.0256, 0.8036], ["O", 0.505, 0.8825, 0.6086], ["Nd", 0.2043, 0.0496, 0.7463], ["Nd", 0.6733, 0.7552, 0.5985], ["N", 0.3208, 0.9541, 0.9665], ["N", 0.0001, 0.2065, 0.9536], ["Nd", 0.9933, 0.3627, 0.8429], ["O", 0.5358, 0.8815, 0.8705], ["O", 0.4359, 0.6017, 0.6672], ["O", 0.732, 0.6183, 0.5484], ["O", 0.8649, 0.7948, 0.6034], ["O", 0.2711, 0.3532, 0.591], ["N", 0.6234, 0.5801, 0.975], ["O", 0.0446, 0.0325, 0.6987], ["O", 0.9502, 0.4481, 0.4609], ["O", 0.6942, 0.3536, 0.5358], ["O", 0.8841, 0.6775, 0.7731], ["Nd", 0.3747, 0.2131, 0.6808], ["Hf", 0.36, 0.5169, 0.8236], ["O", 0.784, 0.6616, 0.8961], ["Nd", 0.0026, 0.6584, 0.5803], ["N", 0.2492, 0.0912, 0.6412], ["Nd", 0.9789, 0.4274, 0.6702], ["Nd", 0.8661, 0.173, 0.7622], ["O", 0.1862, 0.9365, 0.8008], ["O", 0.9814, 0.5007, 0.8974], ["Hf", 0.2152, 0.8853, 0.9221], ["N", 0.8356, 0.4149, 0.9714], ["O", 0.404, 0.6878, 0.8097], ["O", 0.8604, 0.9502, 0.8715]]}, "definitions": "The barrier for holes is the channel's valence edge less the insulator's, and that for electrons is the insulator's conduction edge less the channel's. By our own rule, the glass's valence edge passes over one filled level for every 20 anions, which in oxides usually puts it 0.2 to 0.7 eV under the highest, and with nitrogen can put it further. Its conduction edge passes over up to as many empty levels that are spread over fewer than ten atoms.", "notes_on_the_results": {"why_null": "Most of this design's stacks have no gap, so charge can cross their interfaces and pin the line-up. The mean barriers are left null, as are those of each stack with no gap."}, "run_times": ["r²SCAN and HSE06 on the channel's crystal in our DFT code (8 atoms): 44 s on 16 vCPUs (Intel Xeon).", "melt, quench and vibrations of the glass with PET-MAD, 6 runs (98 atoms): 1,474 to 2,121 s each on 4 vCPUs (AMD EPYC).", "r²SCAN relaxation of the glass in our DFT code, 6 runs (98 atoms): 288 to 1,120 s each on 16 vCPUs (AMD EPYC, Intel Xeon).", "levels of the glass in our DFT code, once with HSE06 and twice with dielectric-dependent PBE0, 6 runs (98 atoms): 275 to 828 s each on 16 vCPUs (AMD EPYC, Intel Xeon).", "melt and quench of the insulator on the channel with PET-MAD, 10 runs (223 atoms): 652 to 1,247 s each on 16 vCPUs (AMD EPYC, Intel Xeon).", "r²SCAN relaxation of the stack in our DFT code, 10 runs (223 atoms): 467 to 997 s each on 16 vCPUs (AMD EPYC, Intel Xeon)."]}